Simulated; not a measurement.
{"formula": "CrNi7As2Te2", "space_group": "I4/mmm", "property": "plasma frequency and Fermi velocity", "method": {"name": "r²SCAN", "program": "The DFT code and BoltzTraP2 26.3.1", "known_error": "In our tests on 28 metals, its plasma frequencies missed the measured ones by 13% in the median and were mostly too high, most of all in the magnets Fe and FeSn, at 1.7 and 2.6 times the measured."}, "notes": ["BoltzTraP2 interpolated the bands from 1872 irreducible k-points. The sums over the Fermi surface are at 300 K, without spin–orbit coupling. The plasma frequency is Drude's, unscreened. All electrons are taken to have one mean free path λ, which isn't calculated. Correlations that make electrons heavier are left out.", "These are the figures of the magnetic order that is given, and can change much with that order.", "The remaining notes are on the crystal's structure and ground state.", "r²SCAN can give a metal moments that are too large, or that the real one lacks, and can choose the wrong order."], "values": {"plasma_frequency_eV": 4.2, "rms_fermi_velocity_1e5_m_per_s": 3.26, "resistivity_times_mean_free_path_1e-16_ohm_m2": 12.4, "lowest_plasma_frequency_eV": 2.3, "highest_plasma_frequency_eV": 4.88, "resistivity_times_mean_free_path_along_best_axis_1e-16_ohm_m2": 9.56, "resistivity_times_mean_free_path_along_worst_axis_1e-16_ohm_m2": 30.9, "spin_polarisation_of_current_percent": -26}, "structure": {"cell": {"a": 3.648, "c": 27.523}, "sites": [["Cr", "2a", 0, 0, 0], ["Ni", "2b", 0, 0, 0.5], ["Ni", "4e", 0, 0, 0.3009], ["Ni", "8g", 0, 0.5, 0.0626], ["As", "4e", 0, 0, 0.3856], ["Te", "4e", 0, 0, 0.2074]], "relaxed_in": "r²SCAN", "starting_structure": "a calculated one from the Alexandria database"}, "ground_state": {"method": "r²SCAN", "program": "dft", "energy_above_hull_meV_per_atom": 125, "magnetic_order": "ferromagnetic"}, "notes_on_the_results": {"notes": ["The plasma frequency is 4.88 eV in the ab plane and 2.30 along c, with a root mean square of 4.20.", "The resistivity times λ is 9.56 × 10⁻¹⁶ Ω m² in the ab plane and 30.9 along c, with a harmonic mean of 12.4.", "The mean plasma frequency is 2.56 eV for the majority spin and 3.33 eV for the minority spin, which add in squares. In these sums the two spins have 0.84 and 0.13 states per eV and atom, with root-mean-square velocities of 2.14 and 6.94 × 10⁵ m/s. With one relaxation time, the current's spin polarisation is 26%, in favour of the minority spin."]}, "run_times": {"this_property": ["r²SCAN single point with band energies, 14 runs (12 atoms, 484 k-points, spin-polarised): from 15 s (bands at 132 k-points) to 78 s (bands at 320 k-points) on 16 vCPUs, summing to 12 min.", "BoltzTraP2, band interpolation and Boltzmann transport, 5 runs (12 atoms): from 9 s (24 bands, 132 irreducible k-points) to 40 s (25 bands, 1,872 irreducible k-points) on 4 vCPUs (AMD EPYC), summing to 81 s.", "Together these used 3.2 vCPU-hours."]}}